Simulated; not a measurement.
{"formula": "Ag3Au7Zn2", "space_group": "P2/m", "property": "Bader charges", "method": {"name": "r²SCAN, with Bader's analysis of the density", "program": "our DFT code", "known_error": "In our tests on over 100 crystals, our DFT code's and VASP's mean charges of an element differed by 0.01 e in the median, and by about 0.3 e at most, in perchlorates, where our DFT code's match a calculation with all the electrons."}, "notes": ["Sites are numbered by element in the order of the structure's list, and are given only where an element's atoms differ by 0.05 e or more.", "A Bader charge is not an oxidation state: in a salt it's usually smaller, and in an alloy it also counts how the atoms share the space.", "Our own script averages the atoms' charges, and gives any maximum of the density on a bond between two like atoms of a non-metal or metalloid to those atoms.", "Electrons between the atoms, as in an electride, count as an atom's unless the density has a maximum there.", "The values leave out spin–orbit coupling."], "structure": {"cell": {"a": 4.728, "b": 2.859, "c": 15.702, "beta": 94.1}, "sites": [["Ag", "1a", 0, 0, 0], ["Ag", "2n", 0.2775, 0.5, 0.6204], ["Au", "1e", 0.5, 0.5, 0], ["Au", "2m", 0.2351, 0, 0.451], ["Au", "2m", 0.2549, 0, 0.7859], ["Au", "2n", 0.2252, 0.5, 0.1503], ["Zn", "2m", 0.2593, 0, 0.2922]], "relaxed_in": "r²SCAN", "starting_structure": "a calculated one from the Alexandria database"}, "values": {"mean_charges_e": {"Ag": 0.19, "Au": -0.24, "Zn": 0.53}, "charges_of_unlike_sites_e": {"Au1": -0.16, "Au2": -0.3, "Au3": -0.22, "Au4": -0.23}, "mean_basin_volumes_Å3": {"Ag": 16.4, "Au": 19.7, "Zn": 12.3}}, "ground_state": {"method": "r²SCAN", "program": "our DFT code", "energy_above_hull_meV_per_atom": 71, "magnetic_order": "none"}, "run_times": {"this_property": ["Our DFT code, r²SCAN single point with Bader charges (12 atoms, 420 k-points): 29 s on 16 vCPUs (Intel Xeon)."]}}